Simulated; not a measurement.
{"formula": "K2AlH4F", "space_group": "P4/mmm", "property": "electric field gradients and quadrupole couplings", "method": {"name": "r²SCAN", "program": "dft", "known_error": "In our tests on 74 crystals, 83 quadrupole couplings of various elements lay typically 10% from the measured ones, and within 25% four times in five, though small ones can be far off."}, "notes": ["The gradients are for atoms at rest. Vzz is the tensor's principal value of largest size. A coupling is the size of eQVzz/h, for the isotope's tabulated quadrupole moment Q (Stone, IAEA, INDC(NDS)-0833, 2021).", "Our tests had no ²H.", "The remaining notes are on the crystal's structure and ground state.", "The gap in r²SCAN is typically 20 to 30% too narrow, by our tests."], "structure": {"cell": {"a": 5.795, "c": 3.79}, "sites": [["K", "2e", 0, 0.5, 0.5], ["Al", "1a", 0, 0, 0], ["H", "4j", 0.211, 0.211, 0], ["F", "1b", 0, 0, 0.5]], "relaxed_in": "r²SCAN", "starting_structure": "a calculated one, made by putting other elements into a structure from the Materials Project or the Crystallography Open Database and relaxing it with the learned potential PET-OMat"}, "values": {"sites": {"K": {"Vzz_1e21_V_per_m2": 1.44, "asymmetry": 0.12, "isotope": "39K", "quadrupole_coupling_size_MHz": 2.09, "highest_NQR_line_MHz": 1.05}, "Al": {"Vzz_1e21_V_per_m2": 5.23, "asymmetry": 0.0, "Vzz_axis": "along c (towards a neighbouring F)", "isotope": "27Al", "quadrupole_coupling_size_MHz": 18.5, "highest_NQR_line_MHz": 5.56}, "H": {"Vzz_1e21_V_per_m2": 0.55, "asymmetry": 0.07, "isotope": "2H", "quadrupole_coupling_size_MHz": 0.038, "highest_NQR_line_MHz": 0.029}, "F": {"Vzz_1e21_V_per_m2": 9.46, "asymmetry": 0.0}}}, "ground_state": {"method": "r²SCAN", "program": "dft", "energy_above_hull_meV_per_atom": 38, "magnetic_order": "none"}, "notes_on_the_results": {"notes": ["By Löwdin's projections, Al's p orbital along the axis of Vzz holds 0.30 electrons, and the two across it 0.78 each on average. These counts move charge from anions to cations, so they compare only between sites with like neighbours, and to about 0.03 electron. In our tests such counts followed large changes of a gradient, but not always those of about 10%."]}, "run_times": {"this_property": ["r²SCAN single point with electric field gradients (8 atoms, 300 k-points): 6 s on 4 vCPUs (Intel Xeon).", "r²SCAN single point (8 atoms, 300 k-points): 8 s on 4 vCPUs (Intel Xeon).", "Together these used 56 vCPU-seconds."]}}